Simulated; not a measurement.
{"material": "amorphous B₅₇Si₄₃ oxide", "nominal_atomic_percent": {"B": 20.99, "O": 63.17, "Si": 15.84}, "how_its_cells_were_made": "The learned potential PET-MAD-S 1.6 cooled 6 melts of about 101 atoms (starting temperature 3800 to 4500 K) at 110 to 120 K/ps, with its pressure corrected to DFT's, to 45% of their starting temperature, and then to 300 K in a few ps. VASP, in r²SCAN+rVV10 without spin, then relaxed each glass's atoms and volume at 0 K. Springs kept the hot anions from pairing. So fast a quench leaves more disorder than a real glass has, and the composition may really crystallise or unmix.", "caution": "Some of these results are doubtful; see the notes after them.", "cells": 6, "density": {"method": "The volume that VASP's r²SCAN+rVV10 gave after the learned potential's quench.", "known_error": "It was 4% from the measured density (root mean square) in 45 oxide glasses and dense films.", "g_per_cm3": 2.02}, "thermal_conductivity": {"method": "Calculated by the harmonic theory of Allen and Feldman, in r²SCAN+rVV10 without spin, by our plane-wave PAW DFT code. That relaxed each cell's atoms again at its volume, to 0.003 eV/Å, and found its force constants by perturbation theory, at 500 eV and Γ. They were interpolated to 4×4×4 wavevectors, with the long-ranged forces of the Born charges. A mode's diffusivity sums its couplings to the others by the heat flux, and we gave that sum's delta function a Gaussian's standard deviation of 1.8 to 1.9 meV, which is four spacings of the lower half of the modes. The modes have Bose–Einstein statistics, and the structure is frozen at every temperature. Anharmonicity, the long free paths of sound waves, any electrons' heat and a film's interfaces are left out.", "known_error": "It usually reads low, and it failed its check on films. For about 55 bulk oxide glasses at room temperature, it gave a median 0.8 of the measured value, and 0.65 to 1.1 for eight in ten. About a quarter of those were measured as diffusivities, which we multiplied by our own heat capacities. For 19 oxide and nitride films the median was 0.8 too, but that range was 0.5 to 1.6, and it predicted the changes between one laboratory's films no better than assuming none. In–Zn and In–Ga–Zn oxides read 0.45 to 0.75, and no oxide of Hf or Zr could be checked. Other temperatures are nearly unchecked, and the cold values can be much lower still, as Si₃N₄'s was at 100 K.", "numerical_tests": "In tests on three to fourteen oxide cells each, other k-points, a higher cutoff or HSE06 moved the value at 300 K by under 2%. Twice the atoms moved Al₂O₃'s by 2%, and SiO₂'s by −1 ± 8%. VASP's force constants, with our own sum, agreed within 3% in two cells.", "cautions": ["Some of these results are doubtful; see the notes after them."], "at_300_k_w_per_m_k": 0.699, "its_standard_error_over_the_cells": 0.01, "by_cell_at_300_k_w_per_m_k": {"1": 0.728, "2": 0.661, "3": 0.679, "4": 0.662, "5": 0.737, "6": 0.731}, "thermal_diffusivity_at_300_k_mm2_per_s": 0.43, "by_temperature_w_per_m_k": {"100 K": 0.352, "150 K": 0.476, "200 K": 0.569, "250 K": 0.641, "300 K": 0.699, "400 K": 0.787, "500 K": 0.849, "600 K": 0.894}, "notes_on_the_results": {"cautions": ["In cells 4, 5 and 6, some interpolated modes away from Γ are imaginary, and are left out."]}}, "minimum_thermal_conductivity": {"method": "Cahill and Pohl's formula, for comparison, with the speeds of sound from Voigt's averages of VASP's r²SCAN+rVV10 elastic constants. For those a learned potential proposed how the ions follow a strain.", "known_error": "For about 75 oxides and nitrides, the value at 300 K was a median 1.0 times the measured one, and 0.7 to 1.6 for eight in ten. Such cells' Young's moduli average about a fifth under the measured ones, so the speeds are probably a tenth low.", "longitudinal_and_transverse_speeds_km_per_s": [4.64, 2.75], "at_300_k_w_per_m_k": 0.89, "at_high_temperature_w_per_m_k": 0.98}, "thermodynamics": {"method": "Our harmonic sums over the same r²SCAN+rVV10 modes of our DFT code, at constant volume.", "known_error": "They weren't checked against measurements. They leave out anharmonicity, expansion, the glass transition and the configurational entropy.", "heat_capacity_j_per_g_k": {"100 K": 0.306, "150 K": 0.455, "200 K": 0.587, "250 K": 0.704, "300 K": 0.805, "400 K": 0.97, "500 K": 1.09, "600 K": 1.18}, "vibrational_entropy_at_300_k_j_per_k_and_mole_of_atoms": 13.8, "zero_point_energy_mev_per_atom": 119.0}, "vibrations": {"method": "Our sums over the same harmonic r²SCAN+rVV10 modes and Allen–Feldman diffusivities of our DFT code, with the cells pooled. A participation ratio is 1 where all atoms share a mode's energy equally.", "known_error": "They weren't checked against measurements. In four cells of various glasses, VASP's wavenumbers agreed within about 5 cm⁻¹ (root mean square). So small a cell describes the lowest band poorly, and overstates a localised mode's participation ratio.", "columns": ["per cent of the modes", "their mean diffusivity in mm²/s", "per cent of the conductivity at 300 K", "their mean participation ratio at Γ", "per cent of the infrared intensity at Γ, by the Born charges of every cell"], "by_wavenumber_per_cm": {"0 to 100": [7.9, 0.702, 23.6, 0.42, 0.0], "100 to 200": [10.9, 0.533, 23.8, 0.4, 0.1], "200 to 300": [8.8, 0.472, 15.9, 0.41, 0.3], "300 to 400": [9.3, 0.43, 13.7, 0.42, 1.8], "400 to 500": [9.0, 0.326, 8.7, 0.4, 4.1], "500 to 600": [6.4, 0.227, 3.6, 0.36, 3.0], "600 to 700": [8.8, 0.244, 4.3, 0.26, 4.1], "700 to 800": [5.8, 0.299, 2.8, 0.3, 2.6], "800 to 900": [4.0, 0.198, 1.0, 0.25, 3.0], "900 to 1000": [4.8, 0.142, 0.7, 0.2, 6.4], "1000 to 1100": [4.7, 0.128, 0.4, 0.15, 11.4], "1100 to 1200": [5.5, 0.163, 0.5, 0.15, 15.7], "1200 to 1300": [2.3, 0.108, 0.1, 0.12, 12.0], "1300 to 1400": [6.1, 0.311, 0.5, 0.18, 24.4], "1400 to 1500": [4.9, 0.396, 0.4, 0.2, 10.2], "1500 to 1600": [0.6, 0.306, 0.0, 0.11, 0.7], "1600 to 1700": [0.1, 0.001, 0.0, 0.03, 0.0], "2000 to 2100": [0.1, 0.006, 0.0, 0.02, 0.3]}}, "dielectric_response": {"method": "Perturbation theory in r²SCAN+rVV10 by our DFT code, on a shifted 2×2×2 mesh, with the ions' part from the harmonic modes at Γ. One soft mode can dominate that part in a cell, so these are medians over every cell.", "known_error": "These weren't themselves checked against measurements. In 356 oxide cells both constants were a median 2% above those of a method in VASP, whose static constant erred by about 25% against measured oxides. That one was 1.6 to 1.8 times too high for five of nine films with much La or Zr, and only 0.4 to 0.6 of the four highest measured constants, those of Nb₂O₅, SrTa₂O₆, LaLuO₃ and a bismuth borate.", "electronic_dielectric_constant": 2.14, "static_dielectric_constant": 3.54, "mean_born_charges_e": {"B": 2.21, "O": -1.55, "Si": 3.26}}, "notes_on_the_results": {"caution": ["In these cells, as last relaxed in r²SCAN+rVV10 by our DFT code, boron has only two neighbours within 2 Å at 2 of 128 sites. The learned potential's fast quench often leaves such atoms, which a real glass needn't have. In r²SCAN+rVV10, cells with them typically have a harmonic mode at 1,800 to 2,100 cm⁻¹, which cells without them lack."]}, "run_times": ["r²SCAN+rVV10 relaxation, perturbation theory with a field and Allen–Feldman sums in our DFT code, 6 runs (98 to 103 atoms): 389 to 593 s each on 16 vCPUs (AMD EPYC)."]}